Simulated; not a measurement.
{"formula": "Ba2(CN2)BrCl", "space_group": "Cm", "property": "relaxed structure and formation energy", "method": {"name": "r²SCAN+rVV10", "program": "dft"}, "notes": ["A learned potential took the relaxation's first steps, and DFT finished it. No distortion of lower symmetry was looked for, except any that an order of spins or orbitals brings, so the crystal may be unstable against one.", "The hull is built from a list of measured and predicted phases of these elements, in the same method. Most of those were relaxed by a learned potential and then loosely by DFT, which in a few left the potential's cell as it was.", "A label such as Ba1 counts that element's sites, in the structure's order.", "Our list of phases has no other structure of this formula, so none was compared.", "The gap in r²SCAN+rVV10 is typically 20 to 30% too narrow, by our tests."], "values": {"formation_energy_eV_per_atom": -1.769, "energy_above_hull_meV_per_atom": 11, "cohesive_energy_eV_per_atom": 5.28, "band_gap_eV": 4.31, "gap_is_direct": false, "least_direct_gap_eV": 4.45, "density_g_per_cm3": 4.02, "volume_Å3_per_atom": 25.38, "magnetic_order": "none", "dimensions_of_bonding": 3, "is_polar": true, "nearest_neighbours_Å": {"C–N": 1.23, "Ba–N": 2.77, "Ba–Br": 3.19, "Ba–Cl": 3.21}, "neighbours": {"Ba1": "3 N (2 at 2.78 and 1 at 2.81 Å), 3 Br (1 at 3.19 and 2 at 3.23 Å) and 1 Cl at 3.27 Å", "Ba2": "3 N (2 at 2.77 and 1 at 2.80 Å), 3 Cl at 3.21 Å and 1 Br at 3.26 Å", "C": "2 N at 1.23 Å (180° apart)", "N1 and N2": "1 C at 1.23 Å and 3 Ba at 2.77 to 2.81 Å", "Br": "4 Ba (1 at 3.19, 2 at 3.23 and 1 at 3.26 Å)", "Cl": "4 Ba (3 at 3.21 and 1 at 3.27 Å)"}, "shortest_distances_of_other_pairs_Å": {"Ba–C": 3.48}, "lowest_mixture_of_other_formulas": [{"formula": "BaCN2", "space_group": "I4/mcm", "share_of_atoms": 0.571, "formation_energy_eV_per_atom": -0.992, "structure_is_from": "our own calculations"}, {"formula": "BaBrCl", "space_group": "Pnma", "share_of_atoms": 0.429, "formation_energy_eV_per_atom": -2.83, "structure_is_from": "the Materials Project"}], "energy_above_that_mixture_meV_per_atom": 11}, "structure": {"cell": {"a": 10.203, "b": 4.607, "c": 7.613, "beta": 96.79}, "sites": [["Ba", "2a", 0, 0, 0], ["Ba", "2a", 0.3536, 0, 0.5566], ["C", "2a", 0.6765, 0, 0.7773], ["N", "2a", 0.5654, 0, 0.8257], ["N", "2a", 0.7877, 0, 0.7294], ["Br", "2a", 0.3091, 0, 0.1257], ["Cl", "2a", 0.042, 0, 0.4321]], "relaxed_in": "r²SCAN+rVV10", "before_relaxation": {"source": "a calculated one from the Open Quantum Materials Database", "space_group": "Cm", "cell": {"a": 10.218, "b": 4.601, "c": 7.834, "beta": 96.88}, "sites": [["Ba", "2a", 0, 0, 0], ["Ba", "2a", 0.3552, 0, 0.5572], ["C", "2a", 0.6771, 0, 0.7792], ["N", "2a", 0.5646, 0, 0.8244], ["N", "2a", 0.7894, 0, 0.7343], ["Br", "2a", 0.3111, 0, 0.1364], ["Cl", "2a", 0.042, 0, 0.4319]]}}, "notes_on_the_results": {"notes": ["Through its 3 N, 3 Br and 1 Cl, Ba1 shares edges with 7 Ba, and corners with 4 Ba. Through its 3 N, 1 Br and 3 Cl, Ba2 shares edges with 7 Ba, and corners with 4 Ba. That count leaves out C.", "The formation energy is relative to bcc Ba, graphite, N₂ molecules, solid Br₂ and Cl₂ molecules.", "No moments survive from a start with parallel spins.", "The band gap is indirect, from the zone-boundary point k = (0.5, 0.5, −0.5) to Γ. The least direct gap lies at a point near k = (1, 0.25, 0). Here k is in the reciprocal axes of the conventional cell."], "on_the_method": {"known_error": "On compounds with a large volume per atom in our tests, it missed measured formation enthalpies by 0.06 eV per atom and volumes by 1.7% on average. Its competing phases and elements may have used any of our builds. Put on one zero, their energies agreed within 0.13 meV per atom in nine of ten, but about one magnetic run in fifty ended in another state."}}, "run_times": {"relaxation_and_ground_state": ["The learned potential PET-MAD, first guess at the structure, which DFT may not use (7 atoms): 15 s on 4 vCPUs (AMD EPYC).", "r²SCAN+rVV10 single point, 2 runs (7 atoms): 18 s (60 k-points, spin-polarised) and 18 s (240 k-points) on 4 vCPUs (Intel Xeon).", "r²SCAN+rVV10 relaxation (7 atoms, 60 k-points, 6 steps): 22 s on 4 vCPUs (Intel Xeon).", "r²SCAN+rVV10 single point with band energies (7 atoms, 60 k-points, bands at 110 k-points): 6 s on 16 vCPUs (AMD EPYC).", "r²SCAN+rVV10 single point with band energies, 2 runs (7 atoms, 60 k-points): 17 s (bands at 40 k-points) and 19 s (bands at 15 k-points) on 4 vCPUs (Intel Xeon).", "Together these used 8.9 vCPU-minutes."]}}